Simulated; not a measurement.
{"reaction": "Te(NMe2)2 + H2O → Te(NMe2)(OH) + HNMe2", "what": "Exchange of NMe2 in bis(dimethylamido)tellurium with H2O, in the gas", "ligands": {"NMe2": "dimethylamido", "OH": "hydroxo"}, "about": "Each species is calculated as one uncharged molecule in vacuum, in its lowest form found, whatever its form in a real solid, liquid or vapour. Molecules are chosen to fill series, and some have never been made.", "series": ["Exchange of NMe2 in M(NMe2)2 with H2O, in the gas", "Exchange of X in TeX2 with H2O, in the gas"], "method": {"program": "The DFT code, in Gaussian basis sets, with all electrons and scalar relativity (X2C).", "structures": "Shapes, conformers and spins were searched with the learned potential OrbMol-v2. The lowest few of each spin were then relaxed in PBE0-D3(BJ), which also gave the harmonic vibrations. That used x2c-TZVPPall on C and H, and the energies' basis on other atoms.", "energies": "Single points on those structures, each with a search for lower electronic states, in x2c-TZVPPall (quadruple zeta from K on) with added diffuse functions, and with no counterpoise correction. Open shells are unrestricted, and so is a singlet where that lowers it. Each species has the spin that is lowest in ωB97M-V, which is the main method. ωB97M(2) is a double hybrid.", "CCSD(T)": "On restricted Hartree–Fock orbitals, in x2c-TZVPPall, plus MP2's change on going to x2c-QZVPPall with added diffuse functions. Hf to Hg instead have cc-pwCVTZ-PP and cc-pwCVQZ-PP, with core potentials. The valence is correlated, with any shells just under it, and the rest is frozen. It isn't extrapolated to a complete basis.", "thermal_terms": "An ideal gas at 1 bar, of rigid rotors with PBE0-D3(BJ)'s unscaled harmonic vibrations. The entropy of modes under about 100 cm⁻¹ is damped by Grimme's formula. Only one conformer counts, so entropies and free energies of floppy molecules are rough. All the methods share these terms, and the spin–orbit shift.", "charges_and_bond_orders": "Intrinsic charges and spin populations come from the DFT code's own form of intrinsic atomic orbitals, and bond orders are Wiberg–Mayer indices in similar orbitals.", "spin_orbit_coupling": "Its shift is that of self-consistent two-component PBE0, in a triple-zeta basis with spin–orbit core potentials on heavy atoms. A light degenerate radical has its first-order lowering instead, and a free F, Cl or Br atom has its hydride's shift plus that lowering (an atom's from the DFT code's built-in PBE atom)."}, "check_against_measurements": "This reaction counts as unchecked, as the check had too few cases like it. On 30 measured exchange enthalpies (nearly all the mean, per ligand, of replacing all of a centre's halides, methyls or hydrides with HF or water), ωB97M-V is off by a mean of 5 kJ/mol (11%), and passes the marks that were set beforehand.", "check_of_the_search": "Of 139 random reactions that were searched again, with 2.5 times the effort and other random starts, 0 of 263 species and 2 of 32 saddles came out over 4 kJ/mol lower. The largest fall in a barrier was 41 kJ/mol (13%). The reaction enthalpies moved by a mean of 0.1 kJ/mol (0.04%). That leaves out 1 whose repeat hadn't ended.", "products_less_reactants": {"enthalpy_at_298_K_kJ_per_mol": {"ωB97M-V": 5.6, "PBE0-D3(BJ)": 8.7, "r²SCAN-D4": 2.5, "ωB97M(2)": 8.4, "CCSD(T)": 13.6}, "agreement": "The 5 values leave its sign open, as at least one is within 4 kJ/mol of zero. They span 11 kJ/mol, or 197% of ωB97M-V's.", "its_parts_kJ_per_mol": {"ωB97M-V electronic energy": 2.3, "spin–orbit shift": -0.6, "PBE0-D3(BJ) zero-point energy": 8.1, "heating to 298 K": -4.2}, "PBE0-D3(BJ)_entropy_at_298_K_J_per_mol_K": 35, "ωB97M-V_Gibbs_energy_at_1_bar_kJ_per_mol": {"298 K": -5, "500 K": -13, "700 K": -21}, "D3(BJ)_dispersion's_part_of_PBE0's_value_kJ_per_mol": 10.2}, "barrier": {"path": "One step, in the reactant's spin, in which one molecule of the co-reactant binds to the centre, and passes a hydrogen to the leaving ligand's donor atom. No other mechanism was searched, and one may be faster. Any complex of the two reactants isn't calculated here. Where a Lewis acid meets a base such as NH3 or H2O, the barrier from their complex can be higher by 100 kJ/mol or more.", "search": "It's the lowest found in 24 tries with the learned potential OrbMol-v2, refined in PBE0-D3(BJ). Only the potential's own saddle, which lies close by, was followed downhill to both sides.", "check_against_measurements": "This kind of step is unchecked, as the check had no such case. A check on 9 measured activation energies (of β-hydride elimination from alkyls of B, Al and Ga, and of the decay of SiH4, Si2H6 and GeH4) missed its marks, as only 5 gave a saddle in PBE0. With ωB97M-V added for such saddles, 9 of the same cases give one, and ωB97M-V is off by a mean of 10 kJ/mol (6.3%), and most on Si2H6, whose saddle lies under its products. Its changes between like molecules are 83% off, and too few are clear for a verdict.", "from_the_separate_reactants_to_the_saddle_without_tunnelling": {"enthalpy_at_298_K_kJ_per_mol": {"ωB97M-V": 37.1, "PBE0-D3(BJ)": 26.4, "r²SCAN-D4": 16.5, "ωB97M(2)": 37.3, "CCSD(T)": 38.8}, "agreement": "The 5 values agree on its sign. They span 22 kJ/mol, or 60% of ωB97M-V's.", "its_parts_kJ_per_mol": {"ωB97M-V electronic energy": 41.0, "spin–orbit shift": -0.8, "PBE0-D3(BJ) zero-point energy": 2.5, "heating to 298 K": -5.7}, "PBE0-D3(BJ)_entropy_at_298_K_J_per_mol_K": -149, "ωB97M-V_Gibbs_energy_at_1_bar_kJ_per_mol": {"298 K": 81, "500 K": 112, "700 K": 141}, "D3(BJ)_dispersion's_part_of_PBE0's_value_kJ_per_mol": -9.2}, "saddle_in_PBE0-D3(BJ)": {"imaginary_wavenumber_cm⁻¹": 496, "breaking": [{"bond": "O–H", "length_Å": 1.368, "order": 0.3}, {"bond": "Te–N", "length_Å": 2.183, "order": 0.61}], "forming": [{"bond": "N–H", "length_Å": 1.15, "order": 0.56}, {"bond": "Te–O", "length_Å": 2.396, "order": 0.27}], "moving_hydrogen's_intrinsic_charge_e": 0.33, "centre's_intrinsic_charge_e": 0.67, "atoms_Å": "Te 0.000 0.000 0.000; C 0.101 -2.478 1.777; N 0.651 -1.806 0.628; C 1.857 -2.420 0.135; H -0.828 -2.000 2.086; H -0.118 -3.529 1.543; H 0.790 -2.479 2.635; H 2.663 -2.432 0.885; H 2.219 -1.889 -0.745; H 1.672 -3.465 -0.149; C 2.653 0.960 1.242; N 1.221 1.131 1.414; C 0.799 1.013 2.801; H 2.920 1.151 0.204; H 2.956 -0.056 1.502; H 3.194 1.660 1.888; H 1.356 1.722 3.421; H -0.264 1.231 2.874; H 0.982 0.004 3.178; O -0.181 2.388 -0.069; H 0.760 2.022 0.852; H 0.162 2.758 -0.884"}}, "rates": {"method": "Transition-state theory for this one path, with no tunnelling or recrossing, for a free precursor molecule in 100 Pa of the co-reactant. It's capped where the step or its reverse would outrun the collisions of hard spheres 5 Å across. Where the two bind by over about 90 kJ/mol, most of the precursor can be held as their complex, and reacts more slowly than this. It's the forward rate alone, in the high-pressure limit, so a small molecule at a reactor's pressure can be far slower, and a surface far faster. The rates aren't checked against measurements, and an error of 10 kJ/mol changes one 8-fold at 300 °C. The methods share their entropies, whose error can be tenfold too, and isn't in the spread.", "200 °C": {"log10_of_the_rate_per_s": {"ωB97M-V": -1.9, "PBE0-D3(BJ)": -0.7, "r²SCAN-D4": 0.4, "ωB97M(2)": -1.9, "CCSD(T)": -2.1}, "spread_across_methods_in_powers_of_ten": 2.5, "in_ωB97M-V": {"set_by": "the saddle", "ΔH_kJ_per_mol": 37, "log10_of_the_prefactor_of_exp(−ΔH/RT)_per_s": 2.2}}, "300 °C": {"log10_of_the_rate_per_s": {"ωB97M-V": -1.1, "PBE0-D3(BJ)": -0.1, "r²SCAN-D4": 0.8, "ωB97M(2)": -1.1, "CCSD(T)": -1.2}, "spread_across_methods_in_powers_of_ten": 2.0, "in_ωB97M-V": {"set_by": "the saddle", "ΔH_kJ_per_mol": 37, "log10_of_the_prefactor_of_exp(−ΔH/RT)_per_s": 2.3}}, "400 °C": {"log10_of_the_rate_per_s": {"ωB97M-V": -0.5, "PBE0-D3(BJ)": 0.3, "r²SCAN-D4": 1.1, "ωB97M(2)": -0.5, "CCSD(T)": -0.6}, "spread_across_methods_in_powers_of_ten": 1.7, "in_ωB97M-V": {"set_by": "the saddle", "ΔH_kJ_per_mol": 38, "log10_of_the_prefactor_of_exp(−ΔH/RT)_per_s": 2.4}}}, "species": [{"species": "Te(NMe2)2", "name": "bis(dimethylamido)tellurium", "formula": "C4H12N2Te", "spin": "singlet", "starts_relaxed": {"by the learned potential": 32, "by DFT, until clearly higher": 2}, "in_PBE0-D3(BJ)": {"bonds_to_the_centre": [{"ligand": "NMe2", "count": 2, "distances_Å": {"Te–N": 2.005}, "bond_order": 0.88, "relaxed_force_constant_N_per_m": 250, "ligand's_intrinsic_charge_e": -0.3}], "angles_degrees": {"N–Te–N": [106]}, "centre's_charge_e": {"intrinsic": 0.6, "Bader": 0.92}, "dipole_moment_D": 1.4, "highest_filled_level_eV": -5.94, "orbital_gap_eV": 5.58, "zero_point_energy_kJ_per_mol": 429.7, "entropy_at_298_K_J_per_mol_K": 414, "strongest_harmonic_infrared_bands_[cm⁻¹,km/mol]": [[979, 94], [1232, 75], [2973, 93], [2979, 206], [3033, 222]], "atoms_Å": "Te 0.000 0.000 0.000; C -0.372 -2.727 1.159; N 0.226 -1.991 0.067; C 1.473 -2.570 -0.379; H -1.323 -2.277 1.440; H -0.559 -3.761 0.847; H 0.270 -2.763 2.051; H 2.238 -2.597 0.411; H 1.871 -2.006 -1.221; H 1.304 -3.603 -0.706; C 0.739 0.574 2.837; N 1.151 0.749 1.462; C 2.587 0.726 1.303; H -0.346 0.631 2.915; H 1.170 1.371 3.454; H 1.066 -0.386 3.262; H 3.038 -0.224 1.625; H 2.854 0.894 0.260; H 3.037 1.524 1.906"}}, {"species": "H2O", "name": "water", "formula": "H2O", "smiles": "O", "spin": "singlet"}, {"species": "Te(NMe2)(OH)", "name": "(dimethylamido)(hydroxo)tellurium", "formula": "C2H7NOTe", "spin": "singlet", "starts_relaxed": {"by the learned potential": 32, "by DFT, until clearly higher": 1}, "in_PBE0-D3(BJ)": {"bonds_to_the_centre": [{"ligand": "NMe2", "count": 1, "distances_Å": {"Te–N": 1.972}, "bond_order": 0.98, "relaxed_force_constant_N_per_m": 298, "ligand's_intrinsic_charge_e": -0.25}, {"ligand": "OH", "count": 1, "distances_Å": {"Te–O": 1.981}, "bond_order": 0.75, "relaxed_force_constant_N_per_m": 289, "ligand's_intrinsic_charge_e": -0.46}], "angles_degrees": {"N–Te–O": [102]}, "centre's_charge_e": {"intrinsic": 0.71, "Bader": 1.01}, "dipole_moment_D": 1.81, "highest_filled_level_eV": -6.03, "orbital_gap_eV": 4.87, "zero_point_energy_kJ_per_mol": 251.4, "entropy_at_298_K_J_per_mol_K": 366, "strongest_harmonic_infrared_bands_[cm⁻¹,km/mol]": [[402, 75], [586, 71], [997, 81], [2996, 148], [3885, 80]], "atoms_Å": "Te 0.000 0.000 0.000; C -1.047 -1.442 2.380; N -0.490 -1.594 1.053; C 0.272 -2.816 0.897; H -1.657 -0.541 2.432; H -1.683 -2.304 2.610; H -0.272 -1.384 3.157; H 1.143 -2.854 1.565; H 0.623 -2.912 -0.129; H -0.367 -3.675 1.128; O 1.683 0.583 0.867; H 1.468 1.190 1.578"}}, {"species": "HNMe2", "name": "dimethylamine", "formula": "C2H7N", "smiles": "CNC", "spin": "singlet"}], "run_times": ["search over shapes, conformers and spins, with the learned potential OrbMol-v2, 4 runs (3 to 19 atoms): 13 to 74 s each on 4 vCPUs (AMD EPYC).", "PBE0-D3(BJ) relaxations and vibrations, in the DFT code (19 atoms): 186 s on 8 vCPUs (AMD EPYC).", "single points in four functionals, with PBE0's charges and bond orders, in the DFT code, 2 runs (19 to 22 atoms): 111 to 185 s each on 8 vCPUs (AMD EPYC).", "PBE0-D3(BJ) relaxations and vibrations, in the DFT code, 3 runs (3 to 12 atoms): 7 to 128 s each on 4 vCPUs (AMD EPYC).", "single points in four functionals, with PBE0's charges and bond orders, in the DFT code, 3 runs (3 to 12 atoms): 13 to 126 s each on 4 vCPUs (AMD EPYC).", "PBE0 single points without and with spin–orbit coupling, in the DFT code, 2 runs (19 to 22 atoms): 15 to 22 s each on 8 vCPUs (AMD EPYC).", "CCSD(T) in a triple-zeta basis, and MP2 in a quadruple-zeta one, in the DFT code, 2 runs (12 to 19 atoms): 52 to 220 s each on 16 vCPUs (AMD EPYC).", "PBE0 single points without and with spin–orbit coupling, in the DFT code, 3 runs (3 to 12 atoms): 3 to 12 s each on 4 vCPUs (AMD EPYC).", "CCSD(T) in a triple-zeta basis, and MP2 in a quadruple-zeta one, in the DFT code (3 atoms): 3 s on 4 vCPUs (AMD EPYC).", "CCSD(T) in a triple-zeta basis, and MP2 in a quadruple-zeta one, in the DFT code (10 atoms): 11 s on 8 vCPUs (AMD EPYC).", "search for the saddle point, with the learned potential OrbMol-v2 (22 atoms): 580 s on 4 vCPUs (AMD EPYC).", "PBE0-D3(BJ) saddle search and vibrations, in the DFT code (22 atoms): 205 s on 8 vCPUs (AMD EPYC).", "CCSD(T) in a triple-zeta basis, and MP2 in a quadruple-zeta one, in the DFT code (22 atoms): 391 s on 32 vCPUs (AMD EPYC)."]}